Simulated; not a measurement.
{"kind": "a ferroelectric domain wall in a random alloy", "material": "Al₀.₅₈₃Y₀.₄₁₇N", "phase": "wurtzite (P6₃mc), whose non-polar parent has flat hexagonal layers. That phase is assumed, and needn't be the stable one, nor switch in practice", "condition": "on its own relaxed lattice", "wall": "180° wall on (10-10), the zigzag inversion boundary IDB*", "method": "Plane-wave PAW DFT at 0 K, with no applied field and no zero-point energy, in the DFT code, whose builds are named with the runs below. The main method is r²SCAN+rVV10, on whose forces the structures were relaxed. The periodic cell has 216 sites and two walls, and is 27 Å long. It holds one random arrangement (number 2), with the guests spread evenly over the planes, and its lattice is the single domain's, relaxed in the host's shape. The wall's energy is the mean of four walls, from two cells in which the domains have changed places, so that the alloy's local preference for either domain cancels. One wall was then put at four places, 3.0 Å apart, which climbing elastic bands join, with the wall held flat, so that all the rows of atoms in one plane reverse together. A wall that moves row by row meets lower barriers. The learned potential PET-MAD proposed starts and steps. It relaxed 6 shaken copies of each single domain, 11 of each place of the wall and several starting paths for each band, and DFT tried the lowest. A copy of a single domain in which a row had reversed wasn't counted, though in a rich alloy one can be lower. The values in r²SCAN, PBEsol, LDA and HSE06 are single points on the main method's structures, stretched as each one's lattice of the pure host is, which tend to agree better than separate relaxations would. In a rich alloy the pure host's stretch leaves the other methods under stress. The DFT code's energies are on a shifted 2×2×1 k-mesh, at a cutoff of 540 eV (510 in HSE06). Its search for lower electronic states was on for each of those points, which were closed shells, without spin.", "numerical_checks": "One arrangement in a small cell is only a sample. Along one series of AlScN the wall's energy strayed from a smooth trend by up to about 20%. Barriers hold only for the cell that is named, since in AlN eight lone defects' effects on one changed by 100% of their mean size, on average, in a cell of twice the area.", "series": ["The 180° wall on (10-10), the zigzag inversion boundary IDB*, in AlN alloyed with Y, in arrangement 2, changing the share of its Al that is replaced", "The 180° wall on (10-10), the zigzag inversion boundary IDB*, in AlN with about 42% of its Al replaced, in arrangement 2, changing the guests"], "lab_check": "No measured barrier or binding energy was found, nor any directly measured wall energy, so those are unchecked. The main method met five of six marks on walls' structure and gap, which were set beforehand. At GaN's (10-10) wall one domain's Ga layers lie 7.5 pm along c from the other's N layers, against a measured 8 ± 1 (7% less), and the wall expands by 4.7 pm, against 0 ± 4, which is the miss (1.7% of the planes' spacing; Labat et al., doi:10.1021/acsnano.5b03857). That plane is lower than (11-20), as is seen. The gap there is unchanged within 0.4%, where luminescence suggests a fall of 0.55% (arXiv:1607.04036). That met its mark only barely, so small changes of a gap shouldn't be trusted. In GaN with 31% Sc, the steps between facing columns are 2% larger for the metals, and 15% smaller for N, than those imaged in a film that its authors modelled at that share (arXiv:2312.08645).", "wall_energy_mJ_per_m2": {"r²SCAN+rVV10": 30, "r²SCAN": 27, "PBEsol": 35, "LDA": 36, "HSE06": 25}, "mean_barrier_of_the_three_steps_in_both_directions_mJ_per_m2": {"r²SCAN+rVV10": 335, "r²SCAN": 334, "PBEsol": 292, "LDA": 308, "HSE06": 326}, "agreement": "The methods agree on the sign of the wall's energy, and span 31% of the largest value. The methods agree on the sign of the mean barrier to one step of the wall, and span 13% of the largest value.", "frame": "The wall lies in the xy plane, with the domain A above it and B below, and a step moves it upwards, so that B grows. From the non-polar parent, A's cations are shifted against its anions towards +x, and B's towards −x, and at a 90° wall both towards +z as well. A row is a line of atoms along x.", "steps": [{"band": 1, "cations_in_the_rows_that_reverse": {"Y": 5, "Al": 7}, "barrier_upwards_and_downwards_eV": {"r²SCAN+rVV10": [2.056, 3.148], "r²SCAN": [2.061, 3.134], "PBEsol": [1.809, 2.69], "LDA": [1.867, 2.805], "HSE06": [2.027, 3.035]}}, {"band": 2, "cations_in_the_rows_that_reverse": {"Al": 7, "Y": 3}, "barrier_upwards_and_downwards_eV": {"r²SCAN+rVV10": [2.842, 2.428], "r²SCAN": [2.814, 2.418], "PBEsol": [2.426, 2.117], "LDA": [2.546, 2.195], "HSE06": [2.705, 2.355]}}, {"band": 3, "cations_in_the_rows_that_reverse": {"Y": 5, "Al": 7}, "barrier_upwards_and_downwards_eV": {"r²SCAN+rVV10": [1.345, 1.463], "r²SCAN": [1.339, 1.482], "PBEsol": [1.238, 1.349], "LDA": [1.282, 1.391], "HSE06": [1.333, 1.474]}}], "in_r²SCAN+rVV10": {"lattice_Å": {"a": 3.435, "c": 5.135}, "shift_between_the_domains_as_a_share_of_the_pure_host's": 0.85, "wall's_area_in_the_cell_Å2": 105.8, "pure_host's_wall_energy_mJ_per_m2": 257, "bonds_and_charges": {"about": "An ion's neighbours are the counter-ions within 1.27 times the mean of its three shortest bonds.", "in_a_single_domain": {"Y": {"ions_by_number_of_neighbours": {"4": 24, "5": 21}, "shortest_mean_longest_bond_Å": [2.119, 2.293, 2.831], "least_and_most_Bader_charge": [1.9, 2.02]}, "N": {"least_and_most_Bader_charge": [-2.5, -1.86]}, "Al": {"ions_by_number_of_neighbours": {"3": 1, "4": 62}, "shortest_mean_longest_bond_Å": [1.808, 1.937, 2.218], "least_and_most_Bader_charge": [2.4, 2.49]}}, "within_2.9_Å_of_the_walls": {"Y": {"ions_by_number_of_neighbours": {"4": 9, "5": 11}, "shortest_mean_longest_bond_Å": [2.129, 2.308, 2.806], "least_and_most_Bader_charge": [1.92, 2.01]}, "N": {"least_and_most_Bader_charge": [-2.48, -2.03]}, "Al": {"ions_by_number_of_neighbours": {"4": 28}, "shortest_mean_longest_bond_Å": [1.837, 1.931, 2.351], "least_and_most_Bader_charge": [2.45, 2.49]}}}}, "gap_on_the_k-mesh,_which_misses_Γ,_in_a_single_domain_and_with_the_walls_eV": {"r²SCAN+rVV10": [2.98, 2.97], "HSE06": [3.75, 3.73]}, "structure_in_r²SCAN+rVV10": {"about": "The atoms within 2.9 Å of the plane where the domains were joined, in Å.", "cell": [[10.27, 0.0, 0.0], [0.0, 10.304, 0.0], [-0.164, 1.842, 26.785]], "atoms": ["Y -0.073 6.857 -2.142", "N 2.572 6.767 -2.149", "Al -0.300 0.177 -2.080", "N 2.957 0.538 -1.908", "Al -0.287 3.482 -2.030", "N 3.001 3.553 -1.742", "Y 4.917 6.798 -2.107", "N 7.858 6.708 -2.186", "Al 4.870 0.309 -1.808", "N 8.131 0.262 -2.227", "Al 4.883 3.473 -1.867", "N 8.158 3.692 -1.818", "Y 2.530 8.821 -1.055", "N 0.011 8.864 -1.054", "Al 2.232 2.021 -0.983", "N 0.224 1.830 -1.161", "Al 2.317 5.123 -1.009", "N 0.471 4.940 -1.193", "Y 7.540 8.742 -1.228", "N 5.062 8.845 -0.988", "Y 7.709 1.856 -0.759", "N 5.441 1.899 -0.888", "Al 7.437 5.196 -1.047", "N 5.564 5.006 -1.067", "Al 0.204 8.915 0.853", "N 2.050 8.927 1.017", "Al 0.230 1.908 0.850", "N 2.082 2.225 0.898", "Y -0.027 5.233 0.903", "N 2.594 5.221 0.922", "Al 5.421 8.931 0.873", "N 7.340 9.101 0.915", "Al 5.429 1.871 1.105", "N 7.264 1.897 1.559", "Y 5.231 5.274 1.030", "N 7.702 5.256 0.921", "Y 2.707 10.713 1.977", "N -0.384 10.560 1.593", "Al 2.866 3.589 1.947", "N -0.521 3.330 1.820", "Y 2.589 7.128 2.089", "N -0.032 7.256 2.150", "Al 7.984 10.500 1.955", "N 4.816 10.505 1.653", "Al 7.889 3.607 2.057", "N 4.743 3.372 2.100", "Y 7.883 7.276 2.114", "N 5.009 7.398 1.958"]}, "run_times": ["r²SCAN+rVV10 relaxation of the unit cell, with starts or steps proposed by the learned potential PET-MAD, and its Berry phases (4 atoms): 26 s on 8 vCPUs (AMD EPYC).", "r²SCAN+rVV10 relaxations and elastic bands of a clean wall in the DFT code, with starts or steps proposed by the learned potential PET-MAD (36 atoms): 259 s on 8 vCPUs (AMD EPYC).", "r²SCAN+rVV10 single points, with a search for lower electronic states (36 atoms): 39 s on 8 vCPUs (AMD EPYC).", "r²SCAN+rVV10 relaxations of the alloy's two single domains, in the DFT code, with starts or steps proposed by the learned potential PET-MAD (216 atoms): 519 s on 16 vCPUs (AMD EPYC).", "r²SCAN+rVV10 relaxations of the alloy with the wall at one place, in the DFT code, with starts or steps proposed by the learned potential PET-MAD, 5 runs (216 atoms): 235 to 278 s each on 16 vCPUs (AMD EPYC).", "r²SCAN+rVV10 elastic bands of one step of the wall, in the DFT code, with starts or steps proposed by the learned potential PET-MAD, 3 runs (216 atoms): 1,852 to 2,173 s each on 16 vCPUs (AMD EPYC).", "r²SCAN+rVV10 single points, with a search for lower electronic states (216 atoms): 1,372 s on 16 vCPUs (AMD EPYC).", "r²SCAN relaxation of the unit cell, with starts or steps proposed by the learned potential PET-MAD, and its Berry phases (4 atoms): 22 s on 8 vCPUs (AMD EPYC).", "r²SCAN single points, with a search for lower electronic states (216 atoms): 1,404 s on 16 vCPUs (AMD EPYC).", "PBEsol relaxation of the unit cell, with starts or steps proposed by the learned potential PET-MAD, and its Berry phases (4 atoms): 20 s on 8 vCPUs (AMD EPYC).", "PBEsol single points, with a search for lower electronic states (216 atoms): 355 s on 16 vCPUs (AMD EPYC).", "LDA relaxation of the unit cell, with starts or steps proposed by the learned potential PET-MAD, and its Berry phases (4 atoms): 17 s on 8 vCPUs (AMD EPYC).", "LDA single points, with a search for lower electronic states (216 atoms): 272 s on 16 vCPUs (AMD EPYC).", "HSE06 relaxation of the unit cell, with starts or steps proposed by the learned potential PET-MAD (4 atoms): 19 s on 8 vCPUs (AMD EPYC).", "HSE06 single points, with a search for lower electronic states (216 atoms): 173 s on one H200."]}